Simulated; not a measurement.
{"formula": "Ag5Sc2Cl12", "space_group": "C2/m", "property": "magnetic ground state among collinear orders", "method": {"name": "r²SCAN+rVV10", "program": "dft", "known_error": "On oxides and halides that come out as metals without a U in our tests, it told rightly whether a magnet has a net moment or is an antiferromagnet in 25 of 44, and gave moments to 32 of 38 that have no magnetic order. Its competing phases and elements may have used any of our builds. Put on one zero, their energies agreed within 0.13 meV per atom in nine of ten, but about one magnetic run in fifty ended in another state."}, "caution": "Some of these results are doubtful; see the notes after them.", "values": {"magnetic_order": "none", "kind_of_order_is_decided_in_this_method": true, "net_moment_μB_per_formula_unit": 0.0}, "structure": {"cell": {"a": 13.71, "b": 7.296, "c": 9.129, "beta": 103.31}, "sites": [["Ag", "2a", 0, 0, 0], ["Ag", "4i", 0.2776, 0, 0.7943], ["Ag", "4i", 0.2878, 0, 0.1232], ["Sc", "4h", 0, 0.2504, 0.5], ["Cl", "4i", 0.0417, 0, 0.3368], ["Cl", "4i", 0.4627, 0, 0.6702], ["Cl", "8j", 0.1295, 0.2452, 0.0274], ["Cl", "8j", 0.1761, 0.2602, 0.6378]], "relaxed_in": "r²SCAN+rVV10", "starting_structure": "a calculated one from the Alexandria database"}, "ground_state": {"method": "r²SCAN+rVV10", "program": "dft", "energy_above_hull_meV_per_atom": 32}, "notes_on_the_results": {"notes": ["No lower state came from starting with parallel or opposed spins.", "By the formula's charges, there are holes on its Ag or its anions, which r²SCAN+rVV10 may spread too far. So the real crystal may have moments or a gap, as most other salts with such holes do in our calculations."]}}